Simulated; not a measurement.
{"formula": "PdCu3Ga3", "space_group": "P6_3/m", "property": "electric field gradients and quadrupole couplings", "method": {"name": "r²SCAN", "program": "our DFT code", "known_error": "In our tests on 74 crystals, 83 quadrupole couplings of various elements lay typically 10% from the measured ones, and within 25% four times in five, though small ones can be far off."}, "notes": ["The gradients are for atoms at rest. Vzz is the tensor's principal value of largest size. A coupling is the size of eQVzz/h, for the isotope's tabulated quadrupole moment Q (Stone, IAEA, INDC(NDS)-0833, 2021).", "The gradient at Pd is what is left of large parts that cancel. In our repeats of gradients over 0.3 × 10²¹ V/m² that passed our other checks, our DFT code's and VASP's sizes differed by over a quarter at 3 of 36 sites of Pd and 12 of 55 of Pt."], "caution": "Some of these results are doubtful; see the notes after them.", "values": {"sites": {"Pd": {"Vzz_1e21_V_per_m2": 2.62, "asymmetry": 0.0, "isotope": "105Pd", "quadrupole_coupling_size_MHz": 41.9, "highest_NQR_line_MHz": 12.6}, "Cu": {"Vzz_1e21_V_per_m2": 1.1, "asymmetry": 0.2, "Vzz_axis": "at right angles to c", "isotope": "63Cu", "quadrupole_coupling_size_MHz": 5.84, "highest_NQR_line_MHz": 2.94}, "Ga": {"Vzz_1e21_V_per_m2": 2.79, "asymmetry": 0.49, "isotope": "69Ga", "quadrupole_coupling_size_MHz": 11.5, "highest_NQR_line_MHz": 5.99}}}, "structure": {"cell": {"a": 7.229, "c": 4.166}, "sites": [["Pd", "2c", "1/3", "2/3", 0.25], ["Cu", "6h", 0.0456, 0.2251, 0.25], ["Ga", "6h", 0.4444, 0.3597, 0.25]], "relaxed_in": "r²SCAN", "starting_structure": "a calculated one from the Alexandria database"}, "ground_state": {"method": "r²SCAN", "program": "our DFT code", "energy_above_hull_meV_per_atom": 61, "magnetic_order": "none"}, "notes_on_the_results": {"notes": ["By Löwdin's projections, Cu's d orbitals hold 9.75 electrons, and dxy + dx²−y² − (dxz + dyz)/2 − dz² is 0.00, with z along the axis of Vzz. These counts move charge from anions to cations, so they compare only between sites with like neighbours, and to about 0.03 electron. A positive imbalance makes Vzz more positive, but uneven p orbitals, which aren't counted, often outweigh it.", "At Pd and Ga, a coarser mesh of k-points may change the gradient by up to a quarter, or by 0.04 × 10²¹ V/m² where it is small."]}, "run_times": {"this_property": ["Our DFT code, r²SCAN single point with electric field gradients, 2 runs (14 atoms): 10 s (1,125 k-points) and 11 s (588 k-points) on 16 vCPUs.", "Our DFT code, r²SCAN single point (14 atoms, 588 k-points): 22 s on 16 vCPUs (Intel Xeon).", "Together these used 11 vCPU-minutes."]}}